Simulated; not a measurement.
{"formula": "Li2MgHfO4", "space_group": "I-4m2", "property": "electric field gradients and quadrupole couplings", "method": {"name": "r²SCAN", "program": "dft", "known_error": "In our tests on 74 crystals, 83 quadrupole couplings of various elements lay typically 10% from the measured ones, and within 25% four times in five, though small ones can be far off."}, "notes": ["The gradients are for atoms at rest. Vzz is the tensor's principal value of largest size. A coupling is the size of eQVzz/h, for the isotope's tabulated quadrupole moment Q (Stone, IAEA, INDC(NDS)-0833, 2021). A site's number counts its element's sites in the structure's order.", "Spin–orbit coupling is left out, which can move the gradients at and beside Hf. In our tests it moved some heavy elements' by next to nothing, and Bi's in Bi₂Se₃ by over half.", "The remaining notes are on the crystal's structure and ground state.", "The gap in r²SCAN is typically 20 to 30% too narrow, by our tests."], "caution": "Some of these results are doubtful; see the notes after them.", "values": {"sites": {"Li1": {"Vzz_1e21_V_per_m2": 0.24, "asymmetry": 0.0, "isotope": "7Li", "quadrupole_coupling_size_MHz": 0.233, "highest_NQR_line_MHz": 0.117}, "Li2": {"Vzz_1e21_V_per_m2": 0.083, "asymmetry": 0.0, "isotope": "7Li", "quadrupole_coupling_size_MHz": 0.08, "highest_NQR_line_MHz": 0.04}, "Mg": {"Vzz_1e21_V_per_m2": 0.8, "asymmetry": 0.0, "Vzz_axis": "along c (towards a neighbouring O)", "isotope": "25Mg", "quadrupole_coupling_size_MHz": 3.83, "highest_NQR_line_MHz": 1.15}, "Hf": {"Vzz_1e21_V_per_m2": -18.9, "asymmetry": 0.0, "isotope": "177Hf", "quadrupole_coupling_size_MHz": 1537, "highest_NQR_line_MHz": 329}, "O1": {"Vzz_1e21_V_per_m2": -0.54, "asymmetry": 0.1, "isotope": "17O", "quadrupole_coupling_size_MHz": 0.333, "highest_NQR_line_MHz": 0.1}, "O2": {"Vzz_1e21_V_per_m2": 0.78, "asymmetry": 0.96, "isotope": "17O", "quadrupole_coupling_size_MHz": 0.482, "highest_NQR_line_MHz": 0.128}}}, "structure": {"cell": {"a": 4.178, "c": 8.976}, "sites": [["Li", "2a", 0, 0, 0], ["Li", "2c", 0, 0.5, 0.25], ["Mg", "2b", 0, 0, 0.5], ["Hf", "2d", 0, 0.5, 0.75], ["O", "4e", 0, 0, 0.2631], ["O", "4f", 0, 0.5, 0.5206]], "relaxed_in": "r²SCAN", "starting_structure": "a calculated one, made by putting other elements into a structure from the Materials Project or the Crystallography Open Database and relaxing it with the learned potential PET-OMat"}, "ground_state": {"method": "r²SCAN", "program": "dft", "energy_above_hull_meV_per_atom": 13, "magnetic_order": "none"}, "notes_on_the_results": {"notes": ["Where the asymmetry is near 1, Vzz's sign and axis say little."]}, "run_times": {"this_property": ["r²SCAN single point with electric field gradients (8 atoms, 600 k-points): 17 s on 4 vCPUs (Intel Xeon)."]}}